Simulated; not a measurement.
{"material": "amorphous SiO₂/largely crystalline HfO₂ with an oxide layer of Ga, at 3.6×10¹⁴ cations/cm²", "family": "thinner and thicker dipole layers between amorphous silica and largely crystalline hafnia", "design": {"dopant": "Ga", "codopant": null, "share": 50, "cations": 4}, "added_cations_1e14_per_cm2": {"Ga": 3.63}, "method": "Learned potentials made this structure. NEP89 quenched the two films, and PET-MAD relaxed them, and then, with every mass set to 25 u, melted the middle of the stack at 5000 K, held it at 3200 K for 4.5 ps, cooled it to 1400 K in 9 ps and then to 100 K, and relaxed it. r²SCAN at 500 eV (PAW, Γ point, dipole correction) then relaxed it for up to 12 steps, towards 0.12 eV/Å. Atoms tagged 0 stayed where the potentials put them, and those tagged 2 moved as one body. The undoped stacks' and crystalline oxides' values were calculated beforehand in the DFT code, with the same PAW files. A threshold shift is the vacuum step of a blank, which is the same stack with a layer of HfO₂, less this stack's. The blank's layer has as many cations as this one. What HSE06 adds to the blank is taken from a blank with eight. No cell was tested for whether bonds still join the silica to the hafnia.", "check_against_measurements": "At this dose the method failed its check. With La, Al and Y, mean shifts from the blank were 0.165 V off, where predicting no shift gives 0.166, though the three came out in the measured order. From the stack with no layer, which wasn't the check's zero, they were 0.05 V off. The measured values were interpolated or scaled from other doses, and the other elements and quantities are unchecked at this one. No measured shift was compared for Ga.", "limits": "There is no silicon channel, gate metal or fixed charge, and the layer was put at the interface by hand. The potentials have no explicit long-range electrostatics. PET-MAD's energies favour large dipoles more than r²SCAN's do, so it probably exaggerates differences between layers. The slab's free faces can set its gap. The melt's height is fixed by an assumed volume for each oxide, which the added thickness mostly repeats.", "note": "This is one small glass. Its step scatters from glass to glass by 0.6 to 1.2 V, depending on the layer, so only the mean of many is a prediction. A state's shares are as the DFT code divides it among the atoms, and another division would give other shares.", "zero_of_the_shifts": "The blank only adds HfO₂ to HfO₂, which should shift nothing, yet its vacuum step lies 0.21 ± 0.05 V from that of the stack with no layer, for an unknown cause. So the zero of these shifts is unsure by about that much, and those from the blank were mostly more negative than the measured ones.", "threshold_shift_of_all_cells_V": {"mean": 0.1, "standard_error": 0.074, "cells": 126, "mean_from_the_stack_with_no_layer": 0.311}, "r2SCAN": {"vacuum_step_hafnia_less_silica_eV": -0.87, "slab_gap_eV": 3.988, "highest_filled_state_shares": {"O": 0.96, "Si": 0.0, "Hf": 0.04, "Ga": 0.0}, "lowest_empty_state_shares": {"O": 0.44, "Si": 0.03, "Hf": 0.46, "Ga": 0.07}, "threshold_shift_V": -0.768, "largest_force_left_eV_per_angstrom": 0.12, "dopants": {"Ga": {"effective_coordination_number": 3.91, "oxygen_bond_angstrom": 1.868, "share_of_its_oxygens_on_Si": 0.33, "share_of_its_oxygens_on_Hf": 0.8}}, "Si_O_Si_bridges": 40, "oxygens_on_one_Si": 16, "O_O_bonds": 0}, "HSE06_on_that_structure": {"vacuum_step_hafnia_less_silica_eV": -0.931, "slab_gap_eV": 5.063}, "structure_from_the_learned_potentials": {"cell_angstrom": [10.5, 10.5, 27.0], "elements": "O O Si O Si O Si O O O O Si O Si O O Si O O O O O O Si O O O O Si O O O Si Si Si O O Si O O Si O Si O O Si Si O O Si O Si Si O Si Si O O O O O O O O O O O Si O O Si Si O O Hf Hf O O O Hf Hf O O O O Hf Hf O Hf O Hf Hf O O O O O O O Hf Hf O O O O O O O O O Hf Hf O O O Hf Hf O O Hf O Hf O O O O Hf O Hf Hf O Hf Hf O O O O O Hf O Hf O O O O Ga Ga O O O O Ga O Ga", "tags": "0000110011101101010100000011000010000101101100111010111101000110010010101112212211121221222121112122111121111221121212222122211122211222121212211111111111", "positions_angstrom": [[2.664, 7.051, 7.241], [5.564, 3.476, 7.713], [6.219, 0.589, 6.742], [2.446, 10.055, 8.652], [5.129, 4.647, 14.554], [7.157, 10.141, 10.117], [6.163, 3.412, 6.212], [1.375, 8.033, 5.208], [2.139, 0.768, 12.478], [6.818, 6.362, 9.878], [7.29, 0.098, 12.751], [8.824, 4.387, 7.03], [5.846, 6.006, 13.984], [5.504, 2.967, 11.145], [7.292, 1.156, 7.855], [0.319, 7.438, 12.291], [5.41, 6.345, 5.719], [3.938, 7.116, 9.61], [6.736, 7.254, 5.409], [10.287, 1.58, 11.962], [0.376, 8.959, 7.46], [8.032, 5.595, 7.71], [9.531, 3.603, 8.27], [0.558, 3.048, 8.292], [3.46, 4.846, 8.291], [6.916, 9.828, 6.008], [6.083, 4.228, 11.937], [6.517, 2.193, 10.176], [0.179, 8.973, 5.861], [4.008, 6.889, 5.024], [3.392, 2.081, 8.313], [5.607, 4.732, 5.395], [1.694, 7.235, 13.151], [7.649, 8.38, 6.2], [3.836, 6.4, 8.168], [9.908, 4.815, 5.89], [5.872, 1.86, 5.746], [0.818, 1.306, 13.197], [5.21, 6.528, 7.317], [1.543, 8.115, 9.878], [10.403, 1.366, 10.383], [7.77, 8.082, 7.81], [3.024, 8.035, 10.594], [9.256, 7.22, 9.847], [9.162, 8.438, 5.562], [3.307, 0.58, 7.69], [7.953, 6.806, 8.825], [1.783, 8.959, 17.113], [2.065, 8.323, 14.347], [0.934, 4.253, 5.784], [1.398, 6.039, 14.221], [4.21, 3.451, 8.576], [7.469, 1.119, 9.464], [4.797, 10.089, 18.303], [1.044, 9.336, 8.911], [7.254, 9.456, 11.576], [0.987, 2.714, 5.162], [4.329, 3.478, 10.19], [1.383, 4.032, 7.313], [1.86, 5.415, 5.151], [4.829, 0.07, 7.438], [0.875, 2.584, 9.811], [0.238, 10.351, 9.885], [2.594, 0.757, 6.235], [7.766, 3.491, 6.23], [6.272, 8.228, 11.83], [0.278, 0.039, 5.355], [2.464, 6.873, 5.621], [3.766, 9.427, 10.896], [0.528, 1.597, 7.544], [9.415, 7.386, 11.482], [1.073, 1.298, 6.014], [5.258, 5.036, 16.192], [8.803, 8.881, 11.945], [1.779, 4.155, 15.067], [2.431, 8.612, 21.555], [0.961, 8.615, 20.161], [7.816, 6.037, 16.769], [8.932, 8.623, 19.954], [2.433, 1.61, 21.554], [6.234, 2.954, 16.776], [7.657, 7.972, 14.529], [10.008, 8.837, 15.828], [1.286, 10.364, 21.975], [5.267, 1.296, 15.902], [2.432, 5.108, 21.552], [10.349, 3.362, 20.439], [10.241, 3.388, 18.383], [7.686, 5.114, 21.539], [3.73, 6.861, 21.925], [5.095, 6.863, 20.449], [0.946, 7.253, 16.186], [3.729, 10.362, 21.93], [2.652, 3.882, 16.794], [0.244, 5.259, 16.247], [1.04, 2.677, 14.034], [8.932, 1.613, 19.957], [3.609, 4.352, 14.179], [0.964, 5.111, 20.156], [5.093, 10.362, 20.452], [3.833, 5.063, 17.807], [4.747, 8.685, 16.048], [2.463, 0.43, 15.463], [4.872, 6.884, 18.286], [3.678, 8.616, 19.969], [6.078, 3.27, 14.589], [10.142, 7.067, 18.054], [7.378, 8.645, 17.202], [8.477, 6.253, 12.156], [6.208, 8.614, 20.156], [5.096, 3.362, 20.448], [5.995, 1.191, 13.999], [7.471, 0.265, 15.185], [6.21, 1.611, 20.162], [0.031, 0.106, 14.007], [10.351, 6.863, 20.438], [6.546, 7.107, 15.858], [8.983, 6.866, 21.907], [6.54, 10.361, 21.974], [7.685, 8.614, 21.54], [8.936, 5.115, 19.954], [3.595, 8.456, 17.872], [1.285, 3.363, 21.976], [8.981, 10.366, 21.917], [3.682, 1.61, 19.968], [9.858, 10.298, 18.326], [6.563, 6.216, 11.859], [2.647, 6.631, 17.068], [7.687, 1.612, 21.545], [10.347, 10.366, 20.442], [3.73, 3.358, 21.924], [9.202, 1.748, 17.808], [6.192, 10.263, 16.932], [6.21, 5.114, 20.154], [6.54, 3.366, 21.97], [1.288, 6.86, 21.97], [7.16, 1.29, 17.705], [8.98, 3.364, 21.91], [8.747, 9.586, 14.213], [3.682, 5.109, 19.968], [9.318, 5.068, 17.644], [0.964, 1.614, 20.16], [6.542, 6.865, 21.968], [10.319, 1.387, 16.314], [8.934, 1.595, 9.811], [3.419, 9.555, 14.893], [9.102, 8.665, 17.943], [8.139, 3.464, 16.97], [2.858, 7.207, 12.025], [4.97, 1.792, 12.197], [4.629, 10.221, 13.661], [3.769, 0.266, 12.071], [5.122, 3.502, 18.294], [0.809, 10.416, 15.999]]}, "structure_after_r2SCAN": {"cell_angstrom": [10.5, 10.5, 27.0], "elements": "O O Si O Si O Si O O O O Si O Si O O Si O O O O O O Si O O O O Si O O O Si Si Si O O Si O O Si O Si O O Si Si O O Si O Si Si O Si Si O O O O O O O O O O O Si O O Si Si O O Hf Hf O O O Hf Hf O O O O Hf Hf O Hf O Hf Hf O O O O O O O Hf Hf O O O O O O O O O Hf Hf O O O Hf Hf O O Hf O Hf O O O O Hf O Hf Hf O Hf Hf O O O O O Hf O Hf O O O O Ga Ga O O O O Ga O Ga", "tags": "0000110011101101010100000011000010000101101100111010111101000110010010101112212211121221222121112122111121111221121212222122211122211222121212211111111111", "positions_angstrom": [[2.664, 7.051, 7.241], [5.564, 3.476, 7.713], [6.219, 0.589, 6.742], [2.446, 10.055, 8.652], [5.049, 4.495, 14.458], [7.164, 10.06, 10.054], [6.163, 3.412, 6.212], [1.375, 8.033, 5.208], [2.025, 0.672, 12.372], [6.794, 6.335, 9.851], [7.231, 0.012, 12.676], [8.824, 4.387, 7.03], [5.755, 5.872, 13.912], [5.47, 2.899, 11.131], [7.292, 1.156, 7.855], [0.276, 7.36, 12.237], [5.41, 6.345, 5.719], [3.94, 7.096, 9.607], [6.736, 7.254, 5.409], [10.184, 1.529, 11.944], [0.376, 8.959, 7.46], [8.032, 5.595, 7.71], [9.531, 3.603, 8.27], [0.558, 3.048, 8.292], [3.46, 4.846, 8.291], [6.916, 9.828, 6.008], [6.096, 4.144, 11.904], [6.46, 2.085, 10.175], [0.179, 8.973, 5.861], [4.008, 6.889, 5.024], [3.392, 2.081, 8.313], [5.607, 4.732, 5.395], [1.642, 7.117, 13.084], [7.649, 8.38, 6.2], [3.836, 6.4, 8.168], [9.908, 4.815, 5.89], [5.872, 1.86, 5.746], [0.714, 1.157, 13.153], [5.21, 6.528, 7.317], [1.528, 8.086, 9.844], [10.368, 1.343, 10.368], [7.77, 8.082, 7.81], [2.996, 7.988, 10.577], [9.248, 7.16, 9.807], [9.162, 8.438, 5.562], [3.307, 0.58, 7.69], [7.933, 6.793, 8.812], [1.678, 8.794, 17.03], [2.006, 8.175, 14.292], [0.934, 4.253, 5.784], [1.33, 5.898, 14.115], [4.21, 3.451, 8.576], [7.456, 1.061, 9.456], [4.692, 9.897, 18.206], [1.043, 9.332, 8.905], [7.211, 9.37, 11.513], [0.987, 2.714, 5.162], [4.321, 3.474, 10.183], [1.383, 4.032, 7.313], [1.86, 5.415, 5.151], [4.829, 0.07, 7.438], [0.85, 2.565, 9.813], [0.223, 10.33, 9.876], [2.594, 0.757, 6.235], [7.766, 3.491, 6.23], [6.224, 8.148, 11.778], [0.278, 0.039, 5.355], [2.464, 6.873, 5.621], [3.73, 9.371, 10.884], [0.528, 1.597, 7.544], [9.376, 7.301, 11.438], [1.073, 1.298, 6.014], [5.153, 4.862, 16.1], [8.75, 8.783, 11.902], [1.7, 4.014, 14.962], [2.303, 8.409, 21.448], [0.833, 8.412, 20.055], [7.735, 5.858, 16.634], [8.803, 8.42, 19.848], [2.305, 1.407, 21.448], [6.121, 2.784, 16.683], [7.546, 7.826, 14.444], [9.911, 8.627, 15.739], [1.157, 10.16, 21.869], [5.161, 1.132, 15.811], [2.304, 4.905, 21.446], [10.221, 3.158, 20.332], [10.13, 3.19, 18.27], [7.558, 4.91, 21.432], [3.602, 6.658, 21.818], [4.967, 6.659, 20.342], [0.848, 7.069, 16.088], [3.601, 10.158, 21.823], [2.558, 3.721, 16.678], [0.148, 5.084, 16.132], [0.94, 2.508, 14.015], [8.804, 1.409, 19.85], [3.533, 4.204, 14.058], [0.836, 4.908, 20.049], [4.965, 10.159, 20.345], [3.731, 4.881, 17.711], [4.656, 8.517, 15.949], [2.37, 0.275, 15.385], [4.772, 6.697, 18.175], [3.55, 8.413, 19.862], [6.002, 3.123, 14.501], [10.022, 6.866, 17.966], [7.265, 8.468, 17.124], [8.448, 6.159, 12.107], [6.079, 8.41, 20.049], [4.968, 3.158, 20.342], [5.924, 1.054, 13.928], [7.367, 0.093, 15.115], [6.081, 1.407, 20.056], [-0.048, -0.079, 13.911], [10.222, 6.659, 20.331], [6.447, 6.938, 15.777], [8.854, 6.662, 21.8], [6.411, 10.157, 21.867], [7.556, 8.41, 21.434], [8.807, 4.911, 19.847], [3.493, 8.271, 17.78], [1.157, 3.159, 21.869], [8.852, 10.162, 21.811], [3.553, 1.406, 19.862], [9.737, 10.101, 18.225], [6.539, 6.144, 11.83], [2.526, 6.461, 17.006], [7.559, 1.408, 21.438], [10.219, 10.162, 20.335], [3.601, 3.155, 21.818], [9.073, 1.561, 17.709], [6.082, 10.092, 16.836], [6.081, 4.91, 20.048], [6.412, 3.163, 21.863], [1.16, 6.656, 21.864], [7.034, 1.115, 17.614], [8.852, 3.161, 21.803], [8.662, 9.426, 14.158], [3.553, 4.905, 19.862], [9.22, 4.873, 17.53], [0.835, 1.41, 20.053], [6.413, 6.661, 21.862], [10.159, 1.149, 16.208], [8.91, 1.576, 9.775], [3.348, 9.418, 14.811], [8.99, 8.466, 17.846], [8.022, 3.29, 16.88], [2.812, 7.109, 11.969], [4.878, 1.737, 12.16], [4.544, 10.118, 13.586], [3.682, 0.228, 12.029], [5.009, 3.318, 18.195], [0.741, 10.226, 15.966]]}, "run_times": ["melt and quench of 2 cells with the learned potential PET-MAD, 64 runs (154 atoms): 1,950 to 4,652 s each on 4 vCPUs (AMD EPYC, Intel Xeon).", "r²SCAN relaxation, 128 runs (154 atoms): 86 to 663 s each on 16 vCPUs (AMD EPYC, Intel Xeon).", "HSE06 single point, 4 runs (154 atoms): 330 to 685 s each on 16 vCPUs (AMD EPYC, Intel Xeon)."]}